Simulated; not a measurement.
{"formula": "Ca3N2", "space_group": "R-3c", "property": "orbital make-up of the electronic states", "method": {"name": "r²SCAN, with Löwdin's projections of the states", "program": "our DFT code", "known_error": "In our tests on 61 crystals, our DFT code and VASP agreed within 0.05 eV on a centre and 1 point on a share nine times in ten, but another choice of orbitals often changes a share by 10 to 60% of itself, and typically moves a centre by 0.1 eV, or by 0.3 for an early metal's d and 0.7 for a metal's p."}, "notes": ["Our DFT code projects the states on free atoms' orbitals, made orthogonal by Löwdin's method, and our own script averages over energy, so counts and shares are approximate.", "A shell's centre is the mean energy of the middle 80% of its filled states, over all its element's atoms, and its marks are the means around their 10% and 90% points. Its count includes its share of the bonds, so a formally empty shell has one too.", "What a shell has below the lowest energy that is counted, as in the 2s bands of N, O and F, is left out, so its count can be short.", "Energies are from the valence-band top, and states are counted down to −12 eV. A shell may have gaps between its marks, so its centre is a mean and needn't be a level. Weight in a distant band can pull a mark far out, and the centre too.", "The shares of the highest filled and the lowest empty state are means over any states that are degenerate with them. Those within 0.3 eV can differ, since a flatter band nearby can outweigh that state.", "The empty d shell of Ca is projected on for the shares, and not for the counts.", "The d shell of Ca is wide enough to take in part of the neighbours' states, so its weight in the filled states can be too high.", "The remaining notes are on the crystal's structure and ground state.", "A real form can lie above another if it is made at high pressure or temperature. DFT can also misrank two forms, as r²SCAN puts rutile above anatase, and hcp Co above bcc.", "The gap in r²SCAN is typically 20 to 30% too narrow, by our tests."], "caution": "Some of these results are doubtful; see the notes after them.", "values": {"filled_shells": {"N 2p": {"electrons_per_atom": 4.9, "centre_eV": -0.76, "lower_mark_eV": -1.7, "upper_mark_eV": -0.2}}, "shares_within_0.3_eV_of_the_valence_band_top_percent": {"N 2p": 81, "Ca 3d": 15, "the rest": 4}, "shares_within_0.3_eV_of_the_conduction_band_bottom_percent": {"Ca 3d": 22, "N 2p": 14, "the rest": 64}, "shares_of_the_highest_filled_state_percent": {"N 2p": 86, "Ca 3d": 8, "the rest": 5}, "shares_of_the_lowest_empty_state_percent": {"Ca 3d": 21, "N 2p": 9, "the rest": 70}}, "structure": {"cell": {"a": 6.162, "c": 16.507}, "sites": [["Ca", "18e", 0.2991, 0, 0.25], ["N", "12c", 0, 0, 0.1461]], "relaxed_in": "r²SCAN", "starting_structure": "a calculated one from the Materials Project"}, "ground_state": {"method": "r²SCAN", "program": "our DFT code", "energy_above_hull_meV_per_atom": 17, "magnetic_order": "none"}, "notes_on_the_results": {"notes": ["The rest of the states lies in shells that aren't named, such as most elements' outer s, or in no orbital, as between the atoms. At the conduction-band bottom it is so large that the named shells are a poor description. Most metals' empty p shells aren't projected on, so their neighbours' counts and shares take in part of that weight.", "The remaining notes are on the crystal's structure and ground state.", "The crystal lies 17 meV per atom above another structure of this formula, one from the Materials Project in space group Ia-3."]}, "run_times": {"this_property": ["Our DFT code, r²SCAN single point with density of states, 2 runs (10 atoms, 5×5×5 k-mesh, 11×11×11 k-mesh for the density of states): 8 to 9 s each on 16 vCPUs (AMD EPYC).", "Of these, the runs added for the analysis of the shells (methods run: r²SCAN) used 2.4 vCPU-minutes.", "Of these, the runs added for the analysis of the band edges (methods run: r²SCAN) used 2.1 vCPU-minutes.", "A calculation may also rest on runs that weren't added for it."]}}